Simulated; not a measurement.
{"material": "amorphous SiO₂/largely crystalline HfO₂ with an oxide layer of 50% Ba and 50% La", "family": "dipole layers between amorphous silica and largely crystalline hafnia", "design": {"dopant": "Ba", "codopant": "La", "share": 50}, "added_cations_1e14_per_cm2": {"Ba": 3.63, "La": 3.63}, "method": "Learned potentials made this structure. NEP89 quenched the two films, and PET-MAD relaxed them, and then, with every mass set to 25 u, melted the middle of the stack at 5000 K, held it at 3200 K for 4.5 ps, cooled it to 1400 K in 9 ps and then to 100 K, and relaxed it. r²SCAN at 500 eV (PAW, Γ point, dipole correction) then relaxed it for up to 12 steps, towards 0.12 eV/Å. Atoms tagged 0 stayed where the potentials put them, and those tagged 2 moved as one body. The undoped stacks' and crystalline oxides' values were calculated beforehand in the DFT code, with the same PAW files. A threshold shift is the vacuum step of a blank, which is the same stack with a layer of HfO₂, less this stack's.", "check_against_measurements": "This method missed its check: for six elements, differences between mean shifts were 0.32 V off, where 0.25 was allowed and predicting no change gives 0.44. That supports a large change's direction, and not its size. The other quantities are unchecked. No measured shift was compared for Ba.", "limits": "There is no silicon channel, gate metal or fixed charge, and the layer was put at the interface by hand. The potentials have no explicit long-range electrostatics. PET-MAD's energies favour large dipoles more than r²SCAN's do, so it probably exaggerates differences between layers. The slab's free faces can set its gap. The melt's height is fixed by an assumed volume for each oxide, which the added thickness mostly repeats.", "note": "This is one small glass. Its step scatters from glass to glass by 0.6 to 1.2 V, depending on the layer, so only the mean of many is a prediction. A state's shares are as the DFT code divides it among the atoms, and another division would give other shares.", "zero_of_the_shifts": "The blank only adds HfO₂ to HfO₂, which should shift nothing, yet its vacuum step lies 0.26 ± 0.05 V from that of the stack with no layer, for an unknown cause. So the zero of these shifts is unsure by about that much, and those from the blank were mostly more negative than the measured ones.", "threshold_shift_of_all_cells_V": {"mean": -1.017, "standard_error": 0.071, "cells": 128, "mean_from_the_stack_with_no_layer": -0.752}, "r2SCAN": {"vacuum_step_hafnia_less_silica_eV": -0.802, "slab_gap_eV": 4.282, "highest_filled_state_shares": {"O": 0.89, "Si": 0.0, "Hf": 0.02, "La": 0.09, "Ba": 0.0}, "lowest_empty_state_shares": {"O": 0.39, "Si": 0.0, "Hf": 0.61, "La": 0.01, "Ba": 0.0}, "threshold_shift_V": 0.005, "largest_force_left_eV_per_angstrom": 0.1, "dopants": {"Ba": {"effective_coordination_number": 4.49, "oxygen_bond_angstrom": 2.682, "share_of_its_oxygens_on_Si": 0.2, "share_of_its_oxygens_on_Hf": 0.73}, "La": {"effective_coordination_number": 5.48, "oxygen_bond_angstrom": 2.394, "share_of_its_oxygens_on_Si": 0.16, "share_of_its_oxygens_on_Hf": 0.79}}, "Si_O_Si_bridges": 47, "oxygens_on_one_Si": 3, "O_O_bonds": 0}, "structure_from_the_learned_potentials": {"cell_angstrom": [10.5, 10.5, 30.0], "elements": "O Si O O Si O O O Si O O O Si Si O O Si O O Si Si Si O O O O O O O Si Si O O Si O Si Si O Si O O O O O O O Si O O Si O Si O Si O Si O O O Si O O O Si O O Si Si O O O O O O Hf O O Hf O Hf O Hf O O Hf O O O O O O Hf O O Hf Hf O O Hf O Hf O O O O O O Hf Hf Hf O Hf O Hf Hf O Hf O O O O Hf O O O Hf Hf O O Hf O O O Hf O O Hf O O O Hf O O O O O La O La La Ba Ba O O O O O O O La Ba Ba", "tags": "111010011110011110000000011011011100110100001000111110100110100100001011222122221211212122112121111122112111112221121122112212211222121112221221111111111111111111", "positions_angstrom": [[0.233, 8.545, 12.531], [9.725, 9.564, 13.341], [5.986, 6.192, 9.31], [5.727, 4.44, 7.529], [4.282, 8.049, 11.986], [9.86, 3.636, 6.129], [4.069, 10.345, 7.868], [7.732, 7.958, 10.719], [0.69, 1.605, 12.165], [6.851, 3.911, 9.923], [8.146, 9.27, 12.977], [3.89, 1.062, 5.525], [5.192, 7.603, 6.313], [5.961, 1.186, 11.086], [10.345, 5.696, 12.861], [3.16, 5.832, 9.403], [1.555, 6.105, 9.536], [2.062, 2.992, 5.878], [9.553, 6.292, 6.287], [6.739, 4.906, 8.686], [4.602, 10.347, 6.322], [10.162, 10.208, 6.755], [0.714, 2.523, 8.065], [4.682, 3.587, 5.441], [3.867, 2.398, 7.784], [0.069, 10.256, 16.9], [2.219, 1.279, 12.626], [0.279, 1.008, 5.958], [8.866, 2.264, 9.326], [8.588, 8.704, 9.544], [3.622, 2.554, 6.164], [1.21, 7.473, 10.332], [4.651, 1.387, 11.99], [7.04, 8.87, 11.863], [6.201, 0.14, 6.49], [4.479, 6.776, 9.157], [0.707, 8.848, 10.984], [0.448, 1.578, 10.568], [4.22, 1.172, 8.81], [3.202, 1.029, 10.028], [7.399, 4.626, 5.553], [4.439, 8.884, 5.615], [8.222, 4.952, 8.0], [5.248, 6.187, 5.518], [5.676, 1.406, 9.49], [1.017, 6.368, 7.995], [5.783, 4.693, 5.936], [9.318, 7.638, 8.623], [10.157, 0.604, 12.968], [10.494, 4.522, 11.798], [3.897, 9.586, 12.342], [3.198, 0.407, 11.577], [1.862, 9.895, 11.043], [8.778, 4.847, 6.453], [6.424, 10.143, 11.178], [7.301, 9.563, 6.993], [8.658, 9.953, 6.214], [8.992, 4.056, 11.338], [6.019, 5.215, 18.257], [10.303, 7.266, 7.379], [7.29, 2.026, 11.519], [10.142, 0.188, 8.309], [4.367, 7.405, 7.684], [8.062, 3.031, 10.504], [7.586, 9.566, 8.595], [0.325, 8.695, 6.725], [10.347, 1.604, 9.076], [0.586, 2.57, 6.45], [0.862, 4.916, 10.439], [6.732, 8.081, 6.59], [9.785, 9.412, 10.393], [4.401, 7.874, 10.369], [8.847, 9.391, 22.544], [5.348, 6.668, 22.744], [1.849, 8.142, 24.13], [7.499, 7.653, 15.838], [3.59, 1.746, 24.553], [0.095, 0.306, 23.023], [5.341, 4.139, 22.547], [0.095, 5.555, 23.03], [7.219, 8.052, 20.774], [5.35, 8.142, 24.134], [0.009, 8.118, 20.5], [8.892, 5.428, 18.73], [7.096, 0.304, 23.031], [5.585, 0.184, 18.88], [7.094, 1.744, 24.559], [8.91, 0.238, 18.959], [0.098, 9.437, 24.497], [1.846, 6.668, 22.742], [4.872, 4.656, 15.593], [3.693, 0.814, 18.678], [1.844, 1.418, 22.738], [1.141, 2.576, 16.983], [8.842, 2.891, 24.134], [1.609, 9.415, 20.465], [3.626, 10.204, 20.631], [7.442, 2.77, 19.676], [8.826, 9.4, 20.438], [8.611, 8.05, 18.649], [1.842, 2.89, 24.131], [7.101, 9.438, 24.507], [3.654, 5.242, 20.861], [2.768, 8.07, 15.869], [3.597, 6.998, 24.553], [8.054, 4.556, 15.583], [5.892, 2.317, 17.114], [5.608, 9.294, 20.412], [7.106, 6.72, 19.231], [8.861, 8.818, 16.62], [0.094, 1.743, 24.555], [3.596, 5.555, 23.028], [8.847, 6.668, 22.743], [7.333, 1.276, 18.113], [10.477, 1.424, 18.107], [8.845, 1.421, 22.741], [0.009, 6.779, 18.978], [0.071, 0.084, 20.981], [3.6, 9.44, 24.505], [0.099, 6.996, 24.558], [10.306, 2.797, 19.697], [8.877, 4.065, 20.336], [5.353, 9.389, 22.548], [5.346, 1.417, 22.745], [7.182, 5.362, 20.814], [8.849, 8.142, 24.131], [7.095, 5.553, 23.032], [1.25, 5.338, 18.4], [5.419, 7.851, 18.972], [3.595, 0.304, 23.028], [7.085, 4.186, 24.508], [1.852, 9.389, 22.544], [2.011, 8.147, 18.866], [5.342, 2.892, 24.133], [7.114, 0.061, 20.955], [10.475, 5.379, 20.857], [1.722, 9.177, 17.136], [8.836, 4.141, 22.55], [7.1, 6.994, 24.559], [1.842, 4.139, 22.548], [6.409, 4.149, 16.593], [0.088, 4.186, 24.504], [3.591, 4.189, 24.505], [3.605, 2.683, 19.15], [0.126, 7.56, 17.063], [3.406, 6.993, 12.771], [1.83, 3.939, 20.195], [0.566, 3.18, 12.591], [5.389, 3.779, 20.238], [1.557, 6.941, 14.14], [7.825, 6.17, 13.732], [2.947, 2.938, 15.005], [1.581, 5.043, 15.328], [3.335, 0.038, 16.892], [8.866, 2.355, 17.3], [7.485, 10.29, 16.697], [9.899, 8.964, 14.799], [5.884, 7.973, 12.598], [1.698, 0.283, 18.927], [10.253, 4.389, 16.585], [3.551, 6.158, 17.539], [5.391, 9.257, 15.641]]}, "structure_after_r2SCAN": {"cell_angstrom": [10.5, 10.5, 30.0], "elements": "O Si O O Si O O O Si O O O Si Si O O Si O O Si Si Si O O O O O O O Si Si O O Si O Si Si O Si O O O O O O O Si O O Si O Si O Si O Si O O O Si O O O Si O O Si Si O O O O O O Hf O O Hf O Hf O Hf O O Hf O O O O O O Hf O O Hf Hf O O Hf O Hf O O O O O O Hf Hf Hf O Hf O Hf Hf O Hf O O O O Hf O O O Hf Hf O O Hf O O O Hf O O Hf O O O Hf O O O O O La O La La Ba Ba O O O O O O O La Ba Ba", "tags": "111010011110011110000000011011011100110100001000111110100110100100001011222122221211212122112121111122112111112221121122112212211222121112221221111111111111111111", "positions_angstrom": [[0.294, 8.482, 12.456], [9.816, 9.474, 13.314], [5.991, 6.192, 9.304], [5.727, 4.44, 7.529], [4.324, 8.047, 11.958], [9.86, 3.636, 6.129], [4.069, 10.345, 7.868], [7.752, 7.954, 10.712], [0.697, 1.566, 12.154], [6.841, 3.895, 9.905], [8.214, 9.169, 13.025], [3.89, 1.062, 5.525], [5.192, 7.603, 6.313], [5.995, 1.182, 11.092], [10.426, 5.671, 12.857], [3.181, 5.813, 9.392], [1.576, 6.089, 9.521], [2.062, 2.992, 5.878], [9.553, 6.292, 6.287], [6.739, 4.906, 8.686], [4.602, 10.347, 6.322], [10.162, 10.208, 6.755], [0.714, 2.523, 8.065], [4.682, 3.587, 5.441], [3.867, 2.398, 7.784], [0.613, 10.129, 16.681], [2.236, 1.26, 12.601], [0.279, 1.008, 5.958], [8.869, 2.264, 9.33], [8.601, 8.712, 9.544], [3.622, 2.554, 6.164], [1.255, 7.48, 10.267], [4.678, 1.378, 11.993], [7.097, 8.85, 11.886], [6.201, 0.14, 6.49], [4.479, 6.776, 9.157], [0.747, 8.838, 10.93], [0.456, 1.536, 10.556], [4.22, 1.172, 8.81], [3.209, 1.069, 10.031], [7.399, 4.626, 5.553], [4.439, 8.884, 5.615], [8.222, 4.952, 8.0], [5.248, 6.187, 5.518], [5.687, 1.355, 9.492], [1.017, 6.368, 7.995], [5.783, 4.693, 5.936], [9.318, 7.638, 8.623], [10.194, 0.533, 12.957], [10.526, 4.508, 11.782], [3.925, 9.579, 12.309], [3.214, 0.392, 11.556], [1.901, 9.887, 10.994], [8.778, 4.847, 6.453], [6.535, 10.169, 11.245], [7.301, 9.563, 6.993], [8.658, 9.953, 6.214], [9.006, 4.104, 11.298], [6.502, 5.053, 18.132], [10.303, 7.266, 7.379], [7.291, 2.072, 11.53], [10.142, 0.188, 8.309], [4.367, 7.405, 7.684], [8.072, 3.054, 10.501], [7.586, 9.566, 8.595], [0.325, 8.695, 6.725], [10.347, 1.604, 9.076], [0.586, 2.57, 6.45], [0.89, 4.901, 10.42], [6.732, 8.081, 6.59], [9.81, 9.412, 10.375], [4.442, 7.9, 10.337], [9.385, 9.224, 22.388], [5.885, 6.501, 22.587], [2.386, 7.976, 23.973], [7.902, 7.474, 16.003], [4.127, 1.58, 24.396], [0.632, 0.139, 22.866], [5.878, 3.972, 22.39], [0.632, 5.388, 22.873], [7.725, 7.887, 20.624], [5.887, 7.975, 23.977], [0.555, 7.953, 20.378], [9.414, 5.264, 18.565], [7.633, 0.137, 22.874], [6.104, 0.05, 18.74], [7.631, 1.577, 24.402], [9.421, -0.018, 18.715], [0.635, 9.271, 24.34], [2.383, 6.501, 22.585], [5.398, 4.56, 15.422], [4.208, 0.665, 18.541], [2.382, 1.252, 22.581], [1.648, 2.422, 16.828], [9.379, 2.724, 23.978], [2.132, 9.254, 20.318], [4.153, 10.062, 20.484], [7.975, 2.616, 19.522], [9.355, 9.222, 20.291], [9.171, 7.863, 18.584], [2.38, 2.723, 23.974], [7.638, 9.271, 24.35], [4.178, 5.081, 20.704], [3.223, 7.936, 15.717], [4.135, 6.831, 24.396], [8.503, 4.428, 15.456], [6.379, 2.163, 16.98], [6.136, 9.149, 20.259], [7.617, 6.566, 19.066], [9.299, 8.72, 16.62], [0.632, 1.576, 24.398], [4.133, 5.388, 22.872], [9.384, 6.502, 22.586], [7.837, 1.13, 17.959], [11.003, 1.26, 17.938], [9.382, 1.254, 22.584], [0.547, 6.624, 18.838], [0.589, -0.071, 20.81], [4.137, 9.273, 24.348], [0.636, 6.829, 24.401], [10.819, 2.643, 19.525], [9.405, 3.917, 20.179], [5.89, 9.222, 22.392], [5.883, 1.25, 22.588], [7.713, 5.205, 20.655], [9.386, 7.975, 23.974], [7.632, 5.387, 22.875], [1.78, 5.194, 18.236], [5.939, 7.723, 18.808], [4.132, 0.138, 22.871], [7.623, 4.019, 24.351], [2.389, 9.222, 22.387], [2.53, 7.983, 18.724], [5.879, 2.725, 23.976], [7.662, -0.096, 20.788], [11.002, 5.226, 20.693], [2.235, 9.046, 17.004], [9.374, 3.974, 22.393], [7.637, 6.827, 24.402], [2.38, 3.972, 22.391], [6.881, 3.994, 16.465], [0.625, 4.019, 24.347], [4.128, 4.022, 24.348], [4.12, 2.532, 18.992], [0.62, 7.436, 16.904], [3.44, 6.956, 12.67], [2.346, 3.785, 20.021], [0.538, 3.137, 12.552], [5.925, 3.611, 20.086], [1.687, 6.898, 14.153], [7.972, 6.092, 13.743], [3.389, 2.872, 14.79], [1.951, 4.906, 15.117], [3.858, -0.108, 16.758], [9.378, 2.179, 17.143], [7.941, 10.198, 16.504], [10.092, 8.816, 14.726], [5.915, 7.975, 12.6], [2.21, 0.119, 18.77], [10.687, 4.21, 16.442], [4.068, 6.046, 17.413], [5.846, 9.125, 15.572]]}, "run_times": ["melt and quench of 2 cells with the learned potential PET-MAD, 64 runs (162 atoms): 1,986 to 5,332 s each on 4 vCPUs (AMD EPYC, Intel Xeon).", "r²SCAN relaxation, 128 runs (162 atoms): 138 to 1,000 s each on 16 vCPUs (AMD EPYC, Intel Xeon).", "HSE06 single point, 4 runs (162 atoms): 457 to 751 s each on 16 vCPUs (AMD EPYC)."]}